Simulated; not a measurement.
{"title": "HF breaking the Si–O back bond of (*NH)₂(*O)SiF, with NH₃ as the proton's relay, on amorphous Si₂N₂O with 1.7 NH₂, 3.4 OH and 3.4 NH per nm², at site 1", "sort": "cleavage of a back bond", "process": "chemical etching, by neutral molecules or atoms in a vacuum, with no ions, light or solvent", "equation": "(*NH)₂(*O)SiF + HF(g) + NH₃(g) → (*NH)₂SiF₂ + *OH + NH₃(g)", "notation": "A star marks an atom that is bound to the rest of the solid, a dot a dangling bond, and (g) one molecule or atom in the gas.", "surface": "amorphous Si₂N₂O with 1.7 NH₂, 3.4 OH and 3.4 NH per nm². On the reacting Si atom, F took the place of OH. The values are those of this slab's site 1 alone, and a glass's other sites can differ widely, even with the same formula.", "molecules": ["HF, hydrogen fluoride", "NH₃, ammonia"], "series": [{"series": "A molecule breaks one of a surface atom's bonds (the etchant: HF; the surface: amorphous Si₂N₂O with 1.7 NH₂, 3.4 OH and 3.4 NH per nm²; the site: 1; the bond: to *O (a back bond); the atom's end groups: F; the atom's bonds to the solid: 3)", "what_changes": "the proton's relay", "here": "NH₃"}, {"series": "A molecule breaks one of a surface atom's bonds (the etchant: HF; the proton's relay: NH₃; the surface: amorphous Si₂N₂O with 1.7 NH₂, 3.4 OH and 3.4 NH per nm²; the site: 1; the atom's end groups: F; the atom's bonds to the solid: 3; the kind of bond: one to the solid)", "what_changes": "the bond", "here": "to *O (a back bond)"}, {"series": "A molecule breaks one of a surface atom's bonds (the etchant: HF; the proton's relay: NH₃; the surface: amorphous Si₂N₂O with 1.7 NH₂, 3.4 OH and 3.4 NH per nm²; the site: 1; the bond: to *O (a back bond); the atom's bonds to the solid: 3)", "what_changes": "the atom's end groups", "here": "F"}, {"series": "A molecule breaks one of a surface atom's bonds (the etchant: HF; the proton's relay: NH₃; the atom's end groups: F; the atom's bonds to the solid: 3; the kind of bond: one to the solid)", "what_changes": "the surface and its site, and where an atom has unlike bonds the one that breaks", "here": "amorphous Si₂N₂O with 1.7 NH₂, 3.4 OH and 3.4 NH per nm²; site 1; (*NH)₂(*O)SiF; bond to *O (a back bond)"}, {"series": "A molecule breaks one of a surface atom's bonds (the etchant: HF; the proton's relay: NH₃; the surface: amorphous Si₂N₂O with 1.7 NH₂, 3.4 OH and 3.4 NH per nm²; the site: 1; the atom's end groups at first: F; the kind of bond: one to the solid; the earlier steps' gas: HF)", "what_changes": "the number of earlier steps on that atom, and where an atom has unlike bonds the one that breaks", "here": "0, (*NH)₂(*O)SiF, bond to *O (a back bond)"}], "method": {"slab": "The slab was cut from a glass that learned NEP potentials quenched from the melt, and that r²SCAN+rVV10 relaxed to zero stress. Its lower part is held, and the cut bonds there are capped with H. The learned PET-MAD-S 1.6 annealed both the glass and the slab's top, and r²SCAN+rVV10 then chose among several forms. For this record DFT relaxed all but the 43 held atoms of the slab's 114 (Si₃₅N₃₈H₂₃O₁₇F), in a periodic cell of 10.92 by 10.79 Å at 90° (1.18 nm²) that is 27.5 Å high. The cell's sides and the held atoms' places were set beforehand, with our DFT code, another plane-wave PAW code.", "dft": "Plane-wave PAW DFT in VASP 6.6.1, with a cutoff of 500 eV, the Γ point alone, Gaussian smearing of 0.01 eV and a dipole correction. Each gas is one molecule in a box, at the same cutoff. The PAW datasets are VASP's F_GW_new, H_GW, N_GW_new, O_GW_new and Si, whose projectors are applied in real space on slabs. Structures were converged on r²SCAN+rVV10's own forces, to 0.03 eV/Å unless a doubt says otherwise, by our optimiser, in which a learned potential only chooses the next point. Each energy is then a single point from a fresh start, with its total moment held at a whole number. Where a closed shell on a slab had orbitals that polarise easily, or a narrow gap, a start with opposed moments was tried too, and a triplet if that won, if the gap was narrow or, in r²SCAN+rVV10, if one atom had filled and empty levels close together. A molecule with a small gap was tried at other total moments. Other methods began from r²SCAN+rVV10's moments, and on a slab kept an open shell's total. The lowest state is given, and that search can miss a lower one. The values in HSE06-D3(BJ), rev-vdW-DF2 and RPBE are such single points on r²SCAN+rVV10's structures, and not those methods' own minima or saddles. RPBE has no dispersion term, so can put a state that dispersion binds, as it does a large adsorbed molecule, far too high. Short launches in RPBE start each run, seed its spins, and print the charges of r²SCAN+rVV10's orbitals, which they then hold still. Their energies and forces, of which VASP can warn, aren't used. HSE06's exact exchange is on VASP's coarser grid (PRECFOCK = Fast), which by an estimate puts about 1% of such cases off by 0.02 to 0.05 eV, or over 10% of a small value.", "search": "Paths were searched with the potential PET-MAD (PET-MAD-S 1.6, learned from r²SCAN without spin), with D3(BJ) added. From 1 choice of reacting atoms it relaxed 157 poses with the bonds half made, tried to climb from 7 of them to saddles, and drove the bonds from 16 other starts, and found 14 paths, repeats included. 5 of the lowest paths were then tried in DFT. The record gives one that runs downhill from the gas if there is one, and otherwise the lowest, preferring those without side reactions. Each saddle has a negative curvature in DFT, and was followed down on both sides. A lower path, or another reaction altogether, may exist. Any barrier between the gas and the path's start wasn't searched for in DFT. Beside those counts, a second search from 23 new starts, with another learned potential, offered DFT two further paths. The path that is given came from it. The lowest product was also sought by a second search, from new starts. Adsorbed forms were then sought again, by 347 relaxations on PET-MAD, this time also keeping those in which a proton passes to a base. Some began on the nearby NH₂ groups, which was only tried for hydrogen halides. DFT relaxed 4 of the new forms, which gave the adsorbed complex.", "zero_point_terms": "They are harmonic, from the vibrations of 14 atoms at and around the reacting bonds, with all the others held. DFT's are from central differences of 0.03 Å, which soften the turning of an X–H, so that a free H₂'s or HF's reads up to about 200i cm⁻¹. "}, "known_errors": ["Where 17 saddles from the same search were set against experiments, mostly for small molecules on silicon and metals, r²SCAN+rVV10's energy from the gas was off by 0.38 eV on average (70% of their mean size), and too low in 16. Against seven measured activation energies of eliminations from silanes, halodisilanes and germanes in the gas, r²SCAN+rVV10 with zero-point terms was off by 0.18 eV on average (8%), and missed our mark on the changes between like reactions (0.28 eV off, or about 100% of their mean size). On those molecules ωB97M-V (7%) and CCSD(T) (5%) met our marks. The highest step of one atom's removal didn't predict the measured activation energies of eight whole etches of Si and SiO₂, and missed our mark. Three of those, all by halogens or their atoms, had a stage for which no path to a stable product was found, and the other five were off by 0.8 eV on average (about 80%). These checks, and any counts of repeated searches, are from calculations in our DFT code, another code. The quickest 26 of 28 steps that were searched afresh in both codes had the same sort of outcome, though in one a search found only a part of the path. Their r²SCAN+rVV10 barriers and other energies differed by a mean 0.018 eV (under 2%), and by at most 0.05 eV but for two reaction energies (0.13 and 0.28 eV), whose searches probably found different products. The other 2 weren't compared.", "In a random 44 steps with a whole barrier, a harder search from another seed moved that by a mean 0.04 eV (3%), and lowered no highest saddle by over 0.05 eV, but in two it found only a barrier 0.3 or 0.5 eV (5 or 48%) higher. Of eight with a partial or stray path, it lowered one by 1.05 eV (75% of those barriers' mean). Of 11 with no barrier, it gave a saddle in one. ", "Energies are electronic ones, extrapolated to no smearing, with no zero-point, thermal or entropy terms and no spin–orbit coupling. They hold for this slab and coverage, and the slab's size wasn't varied for this case.", "A lower adsorbed form may still lie nearby. "], "doubts": ["This is one patch of 1.2 nm² of one glass, whose sites differ from each other and from other patches'. Its top has tetrahedra that share an edge, which may be unusually reactive."], "reacting_bonds": {"mechanism_searched": "The reacting Si atom gains F, and the O atom from which it parts gains H. The proton goes by way of NH₃, which takes it and gives up one of its own.", "site_and_mechanism": "by a relay", "bonds_to_form": ["Si82–F115", "N117–H116", "O69–H118"], "bonds_to_break": ["F115–H116", "N117–H118", "Si82–O69"]}, "outcome": "Two saddles were found on the path.", "values": [{"quantity": "barrier", "definition": "The energy of saddle 2 less that of the adsorbed complex. It's the path's largest rise from a minimum to a later saddle. The path itself starts 0.36 eV above the latter, and no barrier between those two was calculated.", "eV": {"r²SCAN+rVV10": 1.12, "HSE06-D3(BJ)": 1.29, "rev-vdW-DF2": 1.15, "RPBE": 1.49}, "agreement": "The slab's 3 methods with dispersion span 0.17 eV, or 15% of r²SCAN+rVV10's value.", "zero_point_term_to_add_eV": {"r²SCAN+rVV10": 0.12}}, {"quantity": "saddle's energy from the gas", "definition": "The energy of saddle 2 less that of the reactants apart. It's negative where the saddle lies below the gas's level.", "eV": {"r²SCAN+rVV10": -0.52, "HSE06-D3(BJ)": -0.25, "rev-vdW-DF2": -0.43, "RPBE": 0.65}, "agreement": "The slab's 3 methods with dispersion agree on the sign, and span 0.27 eV, or 52% of r²SCAN+rVV10's value. RPBE, without dispersion, has the opposite sign to r²SCAN+rVV10.", "zero_point_term_to_add_eV": {"r²SCAN+rVV10": 0.24}}, {"quantity": "reverse barrier", "definition": "The energy of saddle 2 less that of the path's end. It's the largest such rise on the way back from the path's end.", "eV": {"r²SCAN+rVV10": 0.7, "HSE06-D3(BJ)": 0.76, "rev-vdW-DF2": 0.59, "RPBE": 0.91}, "agreement": "The slab's 3 methods with dispersion span 0.17 eV, or 24% of r²SCAN+rVV10's value.", "zero_point_term_to_add_eV": {"r²SCAN+rVV10": 0.07}}, {"quantity": "adsorption energy", "definition": "The energy of the adsorbed complex less that of the reactants apart. It's negative where the gas binds, and includes a proton's move to a base. Only places near the reacting sites were searched.", "eV": {"r²SCAN+rVV10": -1.63, "HSE06-D3(BJ)": -1.54, "rev-vdW-DF2": -1.57, "RPBE": -0.84}, "agreement": "The slab's 3 methods with dispersion agree on the sign, and span 0.09 eV, or 6% of r²SCAN+rVV10's value. RPBE, without dispersion, has the same sign as r²SCAN+rVV10.", "zero_point_term_to_add_eV": {"r²SCAN+rVV10": 0.13}}, {"quantity": "reaction energy", "definition": "The energy of the products apart less that of the reactants apart. It's negative where the step releases energy. The surface after was relaxed from this path's end, and may not be in its lowest form.", "eV": {"r²SCAN+rVV10": -0.84, "HSE06-D3(BJ)": -0.7, "rev-vdW-DF2": -0.74, "RPBE": -0.53}, "agreement": "The slab's 3 methods with dispersion agree on the sign, and span 0.14 eV, or 17% of r²SCAN+rVV10's value. RPBE, without dispersion, has the same sign as r²SCAN+rVV10.", "zero_point_term_to_add_eV": {"r²SCAN+rVV10": 0.09}}, {"quantity": "reaction energy before anything leaves", "definition": "The energy of the path's end less that of the reactants apart.", "eV": {"r²SCAN+rVV10": -1.22, "HSE06-D3(BJ)": -1.01, "rev-vdW-DF2": -1.02, "RPBE": -0.26}, "agreement": "The slab's 3 methods with dispersion agree on the sign, and span 0.21 eV, or 17% of r²SCAN+rVV10's value. RPBE, without dispersion, has the same sign as r²SCAN+rVV10.", "zero_point_term_to_add_eV": {"r²SCAN+rVV10": 0.18}}, {"quantity": "desorption energy of what leaves", "definition": "The energy of the products apart less that of the path's end. It includes the surface's relaxation afterwards, and no barrier to it was searched for.", "eV": {"r²SCAN+rVV10": 0.37, "HSE06-D3(BJ)": 0.3, "rev-vdW-DF2": 0.28, "RPBE": -0.27}, "agreement": "The slab's 3 methods with dispersion agree on the sign, and span 0.09 eV, or 24% of r²SCAN+rVV10's value. RPBE, without dispersion, has the opposite sign to r²SCAN+rVV10.", "zero_point_term_to_add_eV": {"r²SCAN+rVV10": -0.09}}], "rate_constants": {"about": "log₁₀ of rates in s⁻¹ over one saddle at one site, by harmonic transition-state theory. Each takes its method's energies, and r²SCAN+rVV10's quantum vibrations of the atoms that the zero-point terms cover, with those under 50 cm⁻¹ raised to that. The spread is that of the methods with dispersion. It isn't the whole error, since tunnelling, other paths, anharmonic motion and the other atoms' entropy are left out. None is given where a barrier is too low for the theory, or from a molecule that the method binds by under 3kT. They haven't been checked against measurements, and aren't rates of growth or etching.", "tables": [{"of": "From the adsorbed complex over saddle 2. ", "rates": [{"celsius": 25, "log10_per_second": {"r²SCAN+rVV10": -8.8, "HSE06-D3(BJ)": -11.7, "rev-vdW-DF2": -9.4, "RPBE": -15.1}, "spread_in_decades": 2.9}, {"celsius": 250, "log10_per_second": {"r²SCAN+rVV10": 0.0, "HSE06-D3(BJ)": -1.6, "rev-vdW-DF2": -0.3, "RPBE": -3.5}, "spread_in_decades": 1.6}, {"celsius": 600, "log10_per_second": {"r²SCAN+rVV10": 4.7, "HSE06-D3(BJ)": 3.7, "rev-vdW-DF2": 4.5, "RPBE": 2.5}, "spread_in_decades": 1.0}]}, {"of": "Backwards from the path's end over saddle 2. The molecule can desorb instead, so this doesn't rank gases by how readily they react.", "rates": [{"celsius": 25, "log10_per_second": {"r²SCAN+rVV10": -1.5, "HSE06-D3(BJ)": -2.4, "rev-vdW-DF2": 0.4, "RPBE": null}, "spread_in_decades": 2.8}, {"celsius": 250, "log10_per_second": {"r²SCAN+rVV10": 3.9, "HSE06-D3(BJ)": 3.4, "rev-vdW-DF2": 4.9, "RPBE": null}, "spread_in_decades": 1.5}, {"celsius": 600, "log10_per_second": {"r²SCAN+rVV10": 6.6, "HSE06-D3(BJ)": null, "rev-vdW-DF2": null, "RPBE": null}}]}]}, "notes": ["In the adsorbed complex a proton is already shared or has passed to a base, and no other bond has changed. That is the lowest state found before the highest saddle.", "Where two minima follow each other on the path, the saddle between them wasn't located. They can differ in conformation or in bonding.", "A separate search over sites and conformers found no product of this equation alone that lies more than 0.05 eV below this path's."], "states": {"about": "All of these are r²SCAN+rVV10's, unless a key names another method. An atom's number is its place in the cell, and a bonded neighbour is any atom within about 1.3 times the sum of the covalent radii, which at a saddle can be a mere contact. Energies count from the surface before the step, with any arriving gas far away. An imaginary wavenumber is from DFT's curvature along a direction that the optimiser's model gave, so its size is roughly a lower limit. Stiff vibrations are the harmonic ones above 1300 cm⁻¹, of the atoms around the reacting bonds alone. A slab's gap and edges are those of the whole thin slab at its k-points, surface states and underside included, so they aren't the material's own. Where a molecule has no bound empty level, its LUMO is a state of its box. The dipole is the whole cell's, and is positive where its positive end is on top. Bader's charges are from VASP's smooth valence density, in basins that critic2 found, and in tests lay up to 0.23 e from those of our DFT code (about 6% of Si's, and 10% of H's). ", "in_order": [{"state": "the surface before the step", "is": "a minimum", "lengths_Å": {"Si82–O69": 1.64}, "stiff_vibrations_per_cm": [3521, 3565], "bonded_neighbours_Å": {"O69": "Si64 1.62, Si82 1.64", "Si82": "F114 1.59, O69 1.64, N85 1.69, N81 1.71"}, "bader_charges_e": {"O69": -1.63, "Si82": 3.18}, "gap_eV": {"r²SCAN+rVV10": 4.44, "HSE06-D3(BJ)": 5.19}, "band_edges_from_the_vacuum_eV": {"r²SCAN+rVV10": {"highest_filled": -5.53, "lowest_empty": -1.09}, "HSE06-D3(BJ)": {"highest_filled": -6.2, "lowest_empty": -1.02}}, "dipole_e_Å": -0.07, "angles_deg": {"Si82–O69–Si64": 124}}, {"state": "the first arriving gas", "is": "a molecule of HF", "lengths_Å": {"F115–H116": 0.92}, "stiff_vibrations_per_cm": [4055], "bonded_neighbours_Å": {"F115": "H116 0.92", "H116": "F115 0.92"}, "bader_charges_e": {"F115": -0.77, "H116": 0.77}, "homo_lumo_gap_eV": {"r²SCAN+rVV10": 9.72, "HSE06-D3(BJ)": 10.73}}, {"state": "the second arriving gas", "is": "a molecule of NH₃", "lengths_Å": {"N117–H118": 1.01}, "stiff_vibrations_per_cm": [1663, 1665, 3449, 3570, 3574], "bonded_neighbours_Å": {"N117": "H119 1.01, H118 1.01, H120 1.01", "H118": "N117 1.01"}, "bader_charges_e": {"N117": -1.23, "H118": 0.41}, "homo_lumo_gap_eV": {"r²SCAN+rVV10": 6.21, "HSE06-D3(BJ)": 6.75}}, {"state": "the adsorbed complex", "is": "a minimum off the path, the lowest that was found before the step's heavy atoms react, which may lie at another site", "energy_eV": -1.63, "lengths_Å": {"N117–H116": 3.55, "F115–H116": 1.28, "N117–H118": 1.02, "H116–N111": 1.17, "F115–H110": 1.5}, "bonded_neighbours_Å": {"H110": "O109 1.01", "N111": "H112 1.02, H113 1.05, H116 1.17, Si84 1.77", "F115": "none", "H116": "N111 1.17", "N117": "H118 1.02, H120 1.02, H119 1.02", "H118": "N117 1.02"}, "bader_charges_e": {"H110": 0.71, "N111": -1.64, "F115": -0.8, "H116": 0.62, "N117": -1.27, "H118": 0.4, "sum over the atoms from the gas": -0.14}, "gap_eV": {"r²SCAN+rVV10": 4.48, "HSE06-D3(BJ)": 5.27}, "dipole_e_Å": -0.18, "other_bonds_since_the_reactants": "N111–H116 formed"}, {"state": "the path's start", "is": "a minimum", "energy_eV": -1.27, "lengths_Å": {"Si82–F115": 3.3, "N117–H116": 1.45, "O69–H118": 5.94, "F115–H116": 1.03, "N117–H118": 1.02, "Si82–O69": 1.64}, "stiff_vibrations_per_cm": [1618, 1670, 2135, 3392, 3492, 3541, 3576, 3583], "bonded_neighbours_Å": {"O69": "Si64 1.62, Si82 1.64", "Si82": "F114 1.58, O69 1.64, N85 1.69, N81 1.72", "F115": "H116 1.03", "H116": "F115 1.03", "N117": "H120 1.01, H119 1.02, H118 1.02", "H118": "N117 1.02"}, "bader_charges_e": {"O69": -1.63, "Si82": 3.19, "F115": -0.82, "H116": 0.7, "N117": -1.33, "H118": 0.48, "sum over the atoms from the gas": -0.02}, "gap_eV": {"r²SCAN+rVV10": 4.37, "HSE06-D3(BJ)": 5.01}, "dipole_e_Å": 0.18}, {"state": "saddle 1", "is": "a saddle", "energy_eV": -0.96, "lengths_Å": {"Si82–F115": 2.07, "N117–H116": 1.1, "O69–H118": 5.1, "F115–H116": 1.39, "N117–H118": 1.05, "Si82–O69": 1.67}, "angles_deg": {"H116–F115–Si82": 153, "O69–Si82–F115": 83, "F115–H116–N117": 171, "H118–N117–H116": 107, "N117–H118–O69": 71, "Si82–O69–H118": 76}, "bonded_neighbours_Å": {"O69": "Si64 1.60, Si82 1.67", "Si82": "F114 1.61, F115 2.07, O69 1.67, N85 1.70, N81 1.79", "F115": "Si82 2.07", "H116": "N117 1.10", "N117": "H120 1.01, H119 1.03, H118 1.05, H116 1.10", "H118": "N117 1.05"}, "bader_charges_e": {"O69": -1.63, "Si82": 3.21, "F115": -0.83, "H116": 0.61, "N117": -1.37, "H118": 0.54}, "gap_eV": {"r²SCAN+rVV10": 4.14, "HSE06-D3(BJ)": 4.7}, "dipole_e_Å": 0.36}, {"state": "intermediate 1", "is": "a minimum", "energy_eV": -0.96, "lengths_Å": {"Si82–F115": 1.91, "N117–H116": 1.07, "O69–H118": 5.06, "F115–H116": 1.49, "N117–H118": 1.06, "Si82–O69": 1.68}}, {"state": "intermediate 2", "is": "a minimum", "energy_eV": -0.64, "lengths_Å": {"Si82–F115": 1.7, "N117–H116": 1.06, "O69–H118": 2.73, "F115–H116": 4.14, "N117–H118": 1.03, "Si82–O69": 1.85}}, {"state": "saddle 2", "is": "a saddle", "energy_eV": -0.52, "lengths_Å": {"Si82–F115": 1.65, "N117–H116": 1.04, "O69–H118": 1.86, "F115–H116": 4.21, "N117–H118": 1.06, "Si82–O69": 2.25}, "angles_deg": {"H116–F115–Si82": 55, "O69–Si82–F115": 166, "F115–H116–N117": 72, "H118–N117–H116": 109, "N117–H118–O69": 161, "Si82–O69–H118": 83}, "bonded_neighbours_Å": {"O69": "Si64 1.59, Si82 2.25", "Si82": "F114 1.61, F115 1.65, N81 1.70, N85 1.73, O69 2.25", "F115": "Si82 1.65", "H116": "N117 1.04", "N117": "H119 1.02, H120 1.03, H116 1.04, H118 1.06", "H118": "N117 1.06"}, "bader_charges_e": {"O69": -1.56, "Si82": 3.18, "F115": -0.87, "H116": 0.56, "N117": -1.32, "H118": 0.57}, "gap_eV": {"r²SCAN+rVV10": 4.05, "HSE06-D3(BJ)": 4.7}, "dipole_e_Å": 0.12}, {"state": "the path's end", "is": "a minimum", "energy_eV": -1.22, "lengths_Å": {"Si82–F115": 1.6, "N117–H116": 1.02, "O69–H118": 0.99, "F115–H116": 4.21, "N117–H118": 1.99, "Si82–O69": 3.26}, "stiff_vibrations_per_cm": [1654, 1669, 3339, 3382, 3467, 3504, 3505, 3550], "bonded_neighbours_Å": {"O69": "H118 0.99, Si64 1.61", "Si82": "F114 1.59, F115 1.60, N81 1.68, N85 1.70", "F115": "Si82 1.60", "H116": "N117 1.02", "N117": "H119 1.01, H116 1.02, H120 1.02", "H118": "O69 0.99"}, "bader_charges_e": {"O69": -1.5, "Si82": 3.19, "F115": -0.85, "H116": 0.46, "N117": -1.32, "H118": 0.68}, "gap_eV": {"r²SCAN+rVV10": 4.37, "HSE06-D3(BJ)": 5.1}, "dipole_e_Å": -0.1}, {"state": "the surface after the step", "is": "a minimum", "lengths_Å": {"Si82–F115": 1.59, "O69–H118": 0.98, "Si82–O69": 3.42}, "stiff_vibrations_per_cm": [3317, 3472, 3512], "bonded_neighbours_Å": {"O69": "H118 0.98, Si64 1.60", "Si82": "F114 1.59, F115 1.59, N81 1.68, N85 1.72", "F115": "Si82 1.59", "H118": "O69 0.98"}, "bader_charges_e": {"O69": -1.52, "Si82": 3.19, "F115": -0.85, "H118": 0.68}, "gap_eV": {"r²SCAN+rVV10": 4.43, "HSE06-D3(BJ)": 5.21}, "band_edges_from_the_vacuum_eV": {"r²SCAN+rVV10": {"highest_filled": -5.82, "lowest_empty": -1.39}, "HSE06-D3(BJ)": {"highest_filled": -6.5, "lowest_empty": -1.29}}, "dipole_e_Å": -0.25}, {"state": "the leaving gas", "is": "a molecule of NH₃", "lengths_Å": {"N117–H116": 1.01}, "stiff_vibrations_per_cm": [1661, 1662, 3443, 3564, 3565], "bonded_neighbours_Å": {"H116": "N117 1.01", "N117": "H120 1.01, H119 1.01, H116 1.01"}, "bader_charges_e": {"H116": 0.39, "N117": -1.2}, "homo_lumo_gap_eV": {"r²SCAN+rVV10": 6.21, "HSE06-D3(BJ)": 6.76}}]}, "structures": {"about": "Positions in Å of the reacting groups and the atoms that hold them, with the vacuum along +z. The minima and saddles are r²SCAN+rVV10's. The slab is periodic in its plane, so two bonded atoms may be printed a cell apart.", "the path's start": "Si64 3.69 3.35 13.61; O69 3.18 4.79 14.16; N81 0.58 4.56 15.15; Si82 2.21 5.01 15.47; N85 2.32 6.66 15.79; F114 2.63 4.13 16.71; F115 5.24 5.21 16.75; H116 5.67 5.88 17.39; N117 6.48 6.77 18.21; H118 7.39 6.36 18.03; H119 6.51 7.71 17.82; H120 6.31 6.82 19.21", "saddle 1": "Si64 3.68 3.36 13.61; O69 3.19 4.79 14.14; N81 0.71 4.62 15.14; Si82 2.39 5.05 15.58; N85 2.19 6.71 15.87; F114 2.47 3.95 16.75; F115 4.30 5.40 16.30; H116 5.21 6.04 17.14; N117 6.04 6.48 17.71; H118 6.90 5.93 17.46; H119 6.23 7.44 17.40; H120 5.86 6.45 18.71", "saddle 2": "Si64 3.66 3.48 13.67; O69 3.23 4.87 14.33; N81 0.47 4.50 15.16; Si82 1.81 5.01 16.06; N85 2.31 6.66 15.91; F114 2.79 3.85 16.62; F115 1.10 5.17 17.54; H116 5.16 4.26 16.91; N117 4.99 5.23 16.58; H118 4.52 5.19 15.64; H119 4.35 5.71 17.22; H120 5.91 5.70 16.58", "the path's end": "Si64 3.77 3.43 13.66; O69 3.52 4.97 14.07; N81 0.30 4.54 15.24; Si82 1.29 5.20 16.43; N85 2.10 6.61 15.94; F114 2.30 4.07 16.93; F115 0.47 5.49 17.76; H116 4.48 4.46 16.96; N117 4.84 5.37 16.69; H118 3.94 5.24 14.92; H119 4.40 6.04 17.33; H120 5.84 5.39 16.90"}, "run_times": ["r²SCAN+rVV10 relaxation in VASP, with the learned potential PET-MAD choosing the steps (114 atoms): 455 s on 16 vCPUs (AMD EPYC).", "r²SCAN+rVV10 single point in VASP, after a rough start in RPBE, 24 runs (114 to 120 atoms): 174 to 304 s each on 32 vCPUs (AMD EPYC, Intel Xeon).", "search for the lowest product with the learned potential PET-MAD and D3(BJ), 2 runs (116 to 120 atoms): 646 to 780 s each on 16 vCPUs (AMD EPYC).", "search for the step's paths with the learned potential PET-MAD and D3(BJ) (120 atoms): 5,561 s on 16 vCPUs (AMD EPYC).", "starts for a second search with the learned potential PET-MAD and D3(BJ) (120 atoms): 419 s on 8 vCPUs (AMD EPYC).", "searches for saddles and their ends with a learned potential, and not DFT (120 atoms): 232 s on one shared H100.", "single points on a second search's paths with the learned potential PET-MAD and D3(BJ) (120 atoms): 269 s on 4 vCPUs (AMD EPYC).", "r²SCAN+rVV10 relaxation in VASP, with the learned potential PET-MAD choosing the steps, 21 runs (114 to 120 atoms): 217 to 776 s each on 32 vCPUs (AMD EPYC, Intel Xeon).", "r²SCAN+rVV10 relaxation of a molecule in VASP, with the learned potential PET-MAD choosing the steps, 4 runs (2 to 4 atoms): 81 to 112 s each on 8 vCPUs (AMD EPYC, Intel Xeon).", "r²SCAN+rVV10 single point of a molecule in VASP, after a rough start in RPBE, 4 runs (2 to 4 atoms): 94 to 106 s each on 8 vCPUs (AMD EPYC, Intel Xeon).", "r²SCAN+rVV10 search for saddles and their ends in VASP, with the learned potential PET-MAD choosing the steps (120 atoms): 4,708 s on 32 vCPUs (Intel Xeon).", "first guesses at the step's saddles with the learned potential PET-MAD and D3(BJ) (116 atoms): 515 s on 16 vCPUs (AMD EPYC).", "relaxations with a learned potential, and not DFT (116 atoms): 62 s on one shared H100.", "checks of the proposed structures with the learned potential PET-MAD and D3(BJ) (116 atoms): 34 s on 8 vCPUs (AMD EPYC).", "rev-vdW-DF2 single point of a molecule in VASP, after a rough start in RPBE, 3 runs (2 to 4 atoms): 27 to 34 s each on 8 vCPUs (AMD EPYC).", "RPBE single point of a molecule in VASP, after a rough start in RPBE, 3 runs (2 to 4 atoms): 16 to 21 s each on 8 vCPUs (AMD EPYC).", "HSE06-D3(BJ) single point of a molecule in VASP, after a rough start in RPBE, 3 runs (2 to 4 atoms): 26 to 30 s each on 8 vCPUs (AMD EPYC).", "rev-vdW-DF2 single point in VASP, after a rough start in RPBE, 7 runs (114 to 120 atoms): 127 to 220 s each on 16 vCPUs (AMD EPYC, Intel Xeon).", "RPBE single point in VASP, after a rough start in RPBE, 7 runs (114 to 120 atoms): 111 to 312 s each on 16 vCPUs (AMD EPYC, Intel Xeon).", "HSE06-D3(BJ) single point in VASP, after a rough start in RPBE, 7 runs (114 to 120 atoms): 269 to 548 s each on 32 vCPUs (AMD EPYC, Intel Xeon).", "r²SCAN+rVV10 force constants by finite differences in VASP, 7 runs (114 to 120 atoms): 2,079 to 7,264 s each on 32 vCPUs (AMD EPYC, Intel Xeon).", "r²SCAN+rVV10 force constants by finite differences in VASP, 3 runs (2 to 4 atoms): 263 to 481 s each on 8 vCPUs (AMD EPYC).", "search for adsorbed complexes with the learned potential PET-MAD and D3(BJ), 3 runs (120 atoms): 618 to 1,278 s each on 16 vCPUs (AMD EPYC, Intel Xeon)."]}